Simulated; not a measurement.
{"material": "Ag₃Sn on AlGaN₂(0001)", "family": "contacts to nitride semiconductors", "design": {"semiconductor": "AlGaN2", "face": "(0001)", "contact": "Ag3Sn"}, "name": "Ag₃Sn on AlGaN₂(0001)", "semiconductor": "AlGaN2", "semiconductor_face": "(0001)", "contact": "Ag3Sn", "contact_structure": "relaxed from COD 9011118", "contact_space_group": "Pmmn", "spin": "none, so any magnetic order is left out", "terminating_element": null, "segregated_element": null, "method": "Periodic cells of alternating semiconductor and contact, each with two interfaces and its own orientation of the contact, which takes the strain. The learned potential PET-MAD chose each cell's endings and arrangement. Our DFT code then relaxed all but the semiconductor's middle in r²SCAN (PAW, 480 eV). A barrier joins r²SCAN's Fermi level to the bulk's HSE06 band edges through the electrostatic potential in that middle, with spin–orbit coupling in the valence edge. It is the named face's, and the interface energy is the mean of that face's and the opposite one's. The interface energy is against the bulk semiconductor and the strained contact, whose strain energy is the learned potential's, at the chemical potentials given, which are in the middle of any range that is left free, and against the pure element for any added atoms. That with no reservoir has each cell at the potentials that favour it least, of those that the two crystals allow with the difference between the two mixed elements held as given. A relaxation has settled once its forces are under 0.12 eV/Å and the next step promises under 0.03 eV, or once they are under 0.35 eV/Å and two steps have gained under 0.03 eV.", "check_against_measurements": {"summary": "This method failed its comparison with measurements on such contacts. Against published electron barriers of 13 contacts on GaN and AlN, it was 1.16 eV off (root mean square), though studies of n-type and p-type layers differ by more than that among themselves. Within one study, the difference between two contacts was 1.00 eV off, which is worse than the 0.42 eV of predicting none. AlGaN₂, BN, most compounds and interface energies are unchecked. That comparison came before the search was made to favour stoichiometric faces, and a rerun of most of its cases was still worse than predicting none. The calculated gaps of GaN and AlN are 3.15 and 5.61 eV, against a measured 3.43 (Liu et al., MRS Proceedings) and 6.02 (Physical Review B 82, 075208, 2010). So these values are this method's, and aren't known to be a real contact's.", "properties": {}}, "notes": ["across this face the ordered alloy is a stack of pure planes, and each face is tried with only three of its four endings, so which parent compound's layer the contact meets, and a surplus of up to a plane, needn't be a preference", "on this polar face the barrier is rough, as the potential's slope in the semiconductor's middle is followed in a straight line to the face", "every interface is clean and at 0 K; the search lets the outer 3 to 4 Å of each crystal mix, which for a reactive metal can take up most or all of the contact, as that may be only 11 Å thick", "the search is short and can miss the lowest arrangement, and the barriers have no image lowering or band bending", "the k-mesh is shifted to leave out the zone's centre, so states at a band's very edge aren't sampled; a negative barrier means that the Fermi level lies in the band, and its size is rough", "VASP supplied the band edges' small steps from the k-mesh to the true extrema, and the spin–orbit shift", "the two mixed elements' chemical potentials differ as the energies of formation of AlN and GaN do, or as nearly as the contact allows", "in choosing the cells, any more or less N than a stoichiometric face has was priced at whichever end of the semiconductor's range of chemical potentials favours it least", "AlGaN₂ is an ordered crystal, which stands for the alloy with equal parts", "the search could add or remove outer atoms, so the element that meets the contact needn't be the one that usually ends this face"], "electron_barrier_eV": 1.56, "hole_barrier_eV": 2.62, "hse06_band_gap_eV": 4.18, "interface_energy_J_per_m2": 1.34, "interface_energy_with_no_reservoir_J_per_m2": 1.36, "values_are": "means over the cells", "cells_without_a_result": 0, "barrier_standard_error_eV": 0.19, "barrier_standard_error_is": "from the 0.27 eV by which such a contact's cells usually scatter", "chemical_potentials_against_the_elements_eV": {"Al": -2.6, "Ga": -0.65, "N": -0.65, "Ag": -0.01, "Sn": -0.03}, "cells": [{"contact_face": "(100)", "contact_strains_percent": [4.5, 4.4], "area_angstrom2": 34.3, "formula": "Ag19Al16Ga20N36Sn9", "electron_barrier_eV": 1.62, "hole_barrier_eV": 2.57, "interface_energy_J_per_m2": 1.3, "rough_electron_barrier_at_the_opposite_face_eV": 2.27, "k_mesh": [6, 4, 1], "largest_force_eV_per_angstrom": 0.1, "relaxation_settled": true, "thickest_mixed_layer_angstrom": 0.0, "contact_atoms": 28, "contact_atoms_over_3.6_angstrom_from_the_semiconductors": 20, "structure_from_the_learned_potential": {"lattice_angstrom": [[0.0, 5.448, 0.0], [-6.291, 0.0, 0.0], [-3.07, 1.877, 39.729]], "species": ["Sn", "Ag", "Ag", "Ag", "Ag", "Ag", "Sn", "Sn", "N", "N", "N", "N", "Ga", "Ga", "Ga", "Ga", "N", "N", "N", "N", "Al", "Al", "Al", "Al", "N", "N", "N", "N", "Ga", "Ga", "Ga", "Ga", "N", "N", "N", "N", "Al", "Al", "Al", "Al", "N", "N", "N", "N", "Ga", "Ga", "Ga", "Ga", "N", "N", "N", "N", "Al", "Al", "Al", "Al", "N", "N", "N", "N", "Ga", "Ga", "Ga", "Ga", "N", "N", "N", "N", "Al", "Al", "Al", "Al", "N", "N", "N", "N", "Ga", "Ga", "Ga", "Ga", "Sn", "Sn", "Ag", "Ag", "Ag", "Ag", "Ag", "Sn", "Ag", "Ag", "Ag", "Sn", "Ag", "Ag", "Ag", "Sn", "Ag", "Ag", "Ag", "Sn"], "cartesian_positions_angstrom": [[-3.316, 1.7, -15.059], [-0.049, 1.946, -15.034], [-1.668, 4.609, -15.012], [-4.704, 4.419, -14.986], [-3.183, 5.414, -12.722], [-4.656, 2.687, -12.718], [-6.212, 0.011, -12.66], [-1.586, 2.759, -12.63], [-0.0, -0.0, -10.512], [-1.574, 2.724, -10.493], [-3.143, -0.001, -10.494], [-4.725, 2.723, -10.494], [-3.173, 1.8, -9.864], [-4.694, 4.525, -9.866], [-1.593, 4.558, -9.849], [-6.27, 1.826, -9.848], [-1.568, 4.536, -7.894], [-0.004, 1.81, -7.893], [-3.143, 1.819, -7.892], [-4.722, 4.542, -7.893], [-4.717, 2.726, -7.323], [-3.147, 0.002, -7.324], [-1.575, 2.721, -7.317], [0.002, 5.444, -7.314], [-3.146, 5.447, -5.429], [-4.72, 2.724, -5.428], [-0.001, 0.001, -5.424], [-1.574, 2.725, -5.426], [-4.718, 4.54, -4.762], [-6.292, 1.817, -4.76], [-1.574, 4.541, -4.761], [-3.147, 1.816, -4.762], [-4.718, 4.54, -2.798], [-6.291, 1.816, -2.798], [-1.573, 4.54, -2.798], [-3.145, 1.816, -2.798], [-3.145, 5.448, -2.226], [-4.718, 2.724, -2.226], [0.0, 0.0, -2.226], [-1.573, 2.724, -2.226], [-3.145, 5.448, -0.334], [-4.718, 2.724, -0.334], [0.0, 0.0, -0.334], [-1.573, 2.724, -0.334], [-4.718, 4.54, 0.334], [-6.291, 1.816, 0.334], [-1.573, 4.54, 0.334], [-3.145, 1.816, 0.334], [-4.718, 4.54, 2.3], [-6.291, 1.816, 2.3], [-1.573, 4.54, 2.3], [-3.145, 1.816, 2.3], [-3.145, 5.448, 2.872], [-4.718, 2.724, 2.872], [0.0, 0.0, 2.872], [-1.573, 2.724, 2.872], [-3.145, 5.449, 4.774], [-4.719, 2.725, 4.77], [-0.002, 0.0, 4.771], [-1.575, 2.725, 4.774], [-4.72, 4.541, 5.42], [-6.291, 1.817, 5.421], [-1.572, 4.541, 5.427], [-3.148, 1.818, 5.426], [-4.719, 4.54, 7.392], [-6.29, 1.816, 7.392], [-3.148, 1.818, 7.406], [-1.57, 4.54, 7.41], [-3.154, 5.445, 7.946], [-1.566, 2.717, 7.948], [-4.727, 2.731, 7.957], [-6.281, 0.007, 7.956], [-3.158, 5.446, 9.86], [-4.737, 2.734, 9.863], [-1.564, 2.716, 9.865], [-6.276, 0.01, 9.866], [-1.567, 4.544, 10.435], [-3.155, 1.823, 10.466], [-4.721, 4.538, 10.598], [-6.288, 1.814, 10.603], [-3.431, 1.896, 13.158], [-1.485, 4.689, 13.15], [-4.755, 4.588, 13.2], [-0.055, 1.844, 13.217], [-3.1, 3.719, 15.466], [-1.678, 0.972, 15.478], [-4.763, 0.889, 15.539], [-6.229, 3.624, 15.605], [-1.587, 4.603, 17.788], [-4.662, 4.612, 17.841], [-6.327, 1.733, 17.85], [-3.182, 1.875, 17.812], [-1.635, 0.915, 20.088], [-4.702, 0.903, 20.146], [-3.181, 3.695, 20.144], [-6.297, 3.694, 20.105], [-1.604, 4.615, 22.361], [-4.767, 4.613, 22.48], [-6.323, 1.764, 22.341], [-3.115, 1.846, 22.482]]}, "structure_relaxed_in_r2scan": {"lattice_angstrom": [[0.0, 5.448, 0.0], [-6.291, 0.0, 0.0], [-3.065, 1.853, 39.558]], "species": ["Sn", "Ag", "Ag", "Ag", "Ag", "Ag", "Sn", "Sn", "N", "N", "N", "N", "Ga", "Ga", "Ga", "Ga", "N", "N", "N", "N", "Al", "Al", "Al", "Al", "N", "N", "N", "N", "Ga", "Ga", "Ga", "Ga", "N", "N", "N", "N", "Al", "Al", "Al", "Al", "N", "N", "N", "N", "Ga", "Ga", "Ga", "Ga", "N", "N", "N", "N", "Al", "Al", "Al", "Al", "N", "N", "N", "N", "Ga", "Ga", "Ga", "Ga", "N", "N", "N", "N", "Al", "Al", "Al", "Al", "N", "N", "N", "N", "Ga", "Ga", "Ga", "Ga", "Sn", "Sn", "Ag", "Ag", "Ag", "Ag", "Ag", "Sn", "Ag", "Ag", "Ag", "Sn", "Ag", "Ag", "Ag", "Sn", "Ag", "Ag", "Ag", "Sn"], "cartesian_positions_angstrom": [[-3.314, 1.654, -14.967], [0.002, 2.015, -15.009], [-1.632, 4.611, -14.96], [-4.704, 4.454, -14.95], [-3.159, 5.41, -12.687], [-4.666, 2.705, -12.689], [-6.197, 0.063, -12.666], [-1.586, 2.732, -12.647], [0.001, -0.001, -10.518], [-1.579, 2.721, -10.506], [-3.143, -0.002, -10.47], [-4.725, 2.723, -10.475], [-3.174, 1.801, -9.862], [-4.697, 4.526, -9.865], [-1.59, 4.554, -9.856], [-6.276, 1.825, -9.851], [-1.567, 4.534, -7.892], [-0.007, 1.809, -7.891], [-3.144, 1.819, -7.886], [-4.724, 4.541, -7.887], [-4.719, 2.725, -7.323], [-3.147, 0.001, -7.325], [-1.576, 2.721, -7.314], [0.001, 5.444, -7.313], [-3.145, 5.447, -5.426], [-4.72, 2.724, -5.425], [-0.001, 0.001, -5.419], [-1.573, 2.725, -5.42], [-4.718, 4.54, -4.763], [-6.291, 1.817, -4.76], [-1.574, 4.541, -4.76], [-3.147, 1.815, -4.764], [-4.718, 4.54, -2.798], [-6.291, 1.816, -2.798], [-1.573, 4.54, -2.798], [-3.145, 1.816, -2.798], [-3.145, 5.448, -2.226], [-4.718, 2.724, -2.226], [0.0, 0.0, -2.226], [-1.573, 2.724, -2.226], [-3.145, 5.448, -0.334], [-4.718, 2.724, -0.334], [0.0, 0.0, -0.334], [-1.573, 2.724, -0.334], [-4.718, 4.54, 0.334], [-6.291, 1.816, 0.334], [-1.573, 4.54, 0.334], [-3.145, 1.816, 0.334], [-4.718, 4.54, 2.3], [-6.291, 1.816, 2.3], [-1.573, 4.54, 2.3], [-3.145, 1.816, 2.3], [-3.145, 5.448, 2.872], [-4.718, 2.724, 2.872], [0.0, 0.0, 2.872], [-1.573, 2.724, 2.872], [-3.146, 5.452, 4.772], [-4.718, 2.727, 4.772], [-0.002, 0.003, 4.772], [-1.573, 2.728, 4.773], [-4.719, 4.544, 5.427], [-6.291, 1.82, 5.427], [-1.574, 4.544, 5.431], [-3.146, 1.82, 5.43], [-4.721, 4.547, 7.396], [-6.29, 1.822, 7.397], [-3.147, 1.822, 7.402], [-1.575, 4.546, 7.405], [-3.153, 5.454, 7.968], [-1.57, 2.726, 7.966], [-4.72, 2.735, 7.968], [-6.289, 0.009, 7.966], [-3.16, 5.459, 9.876], [-4.72, 2.74, 9.865], [-1.565, 2.728, 9.873], [-6.29, 0.013, 9.867], [-1.576, 4.551, 10.497], [-3.147, 1.831, 10.535], [-4.73, 4.547, 10.594], [-6.278, 1.825, 10.574], [-3.377, 1.996, 13.212], [-1.525, 4.642, 13.194], [-4.828, 4.586, 13.206], [-0.01, 1.809, 13.206], [-3.131, 3.78, 15.473], [-1.652, 0.97, 15.48], [-4.714, 0.887, 15.509], [-6.287, 3.544, 15.599], [-1.602, 4.611, 17.804], [-4.674, 4.617, 17.771], [-6.284, 1.641, 17.822], [-3.17, 1.95, 17.791], [-1.674, 0.955, 20.043], [-4.689, 0.86, 20.102], [-3.185, 3.747, 20.11], [-6.258, 3.599, 20.019], [-1.531, 4.632, 22.27], [-4.784, 4.592, 22.416], [-6.33, 1.731, 22.253], [-3.12, 1.895, 22.385]]}}, {"contact_face": "(010)", "contact_strains_percent": [4.5, -1.6], "area_angstrom2": 51.4, "formula": "Ag31Al24Ga30N54Sn15", "electron_barrier_eV": 1.51, "hole_barrier_eV": 2.68, "interface_energy_J_per_m2": 1.38, "rough_electron_barrier_at_the_opposite_face_eV": 2.45, "k_mesh": [6, 4, 1], "largest_force_eV_per_angstrom": 0.115, "relaxation_settled": true, "thickest_mixed_layer_angstrom": 0.0, "contact_atoms": 46, "contact_atoms_over_3.6_angstrom_from_the_semiconductors": 36, "structure_from_the_learned_potential": {"lattice_angstrom": [[0.0, 5.448, 0.0], [-9.436, 0.0, 0.0], [-0.512, 0.144, 41.434]], "species": ["Sn", "Ag", "Ag", "Sn", "Ag", "Ag", "Ag", "Ag", "Sn", "Sn", "Ag", "Sn", "Sn", "Ag", "N", "N", "N", "N", "N", "N", "Ga", "Ga", "Ga", "Ga", "Ga", "Ga", "N", "N", "N", "N", "N", "N", "Al", "Al", "Al", "Al", "Al", "Al", "N", "N", "N", "N", "N", "N", "Ga", "Ga", "Ga", "Ga", "Ga", "Ga", "N", "N", "N", "N", "N", "N", "Al", "Al", "Al", "Al", "Al", "Al", "N", "N", "N", "N", "N", "N", "Ga", "Ga", "Ga", "Ga", "Ga", "Ga", "N", "N", "N", "N", "N", "N", "Al", "Al", "Al", "Al", "Al", "Al", "N", "N", "N", "N", "N", "N", "Ga", "Ga", "Ga", "Ga", "Ga", "Ga", "N", "N", "N", "N", "N", "N", "Al", "Al", "Al", "Al", "Al", "Al", "N", "N", "N", "N", "N", "N", "Ga", "Ga", "Ga", "Ga", "Ga", "Ga", "Sn", "Sn", "Sn", "Ag", "Ag", "Ag", "Ag", "Ag", "Ag", "Ag", "Sn", "Sn", "Ag", "Ag", "Ag", "Ag", "Ag", "Ag", "Sn", "Sn", "Ag", "Ag", "Ag", "Ag", "Sn", "Sn", "Ag", "Ag", "Ag", "Ag", "Ag", "Ag"], "cartesian_positions_angstrom": [[-0.224, 3.62, -16.466], [-2.677, 1.92, -16.435], [-7.296, 1.873, -16.442], [-5.025, 3.665, -16.285], [-2.5, 4.656, -15.202], [-0.276, 1.005, -15.167], [-4.99, 0.876, -15.022], [-7.48, 4.675, -14.975], [-7.863, 2.633, -12.715], [-1.523, 2.715, -12.712], [-9.242, 5.36, -12.717], [-3.173, 0.103, -12.669], [-4.798, 2.842, -12.663], [-6.254, 0.075, -12.664], [-7.866, 2.72, -10.532], [-1.576, 2.722, -10.53], [-3.149, 5.447, -10.514], [-4.723, 2.726, -10.5], [-0.002, 5.44, -10.493], [-6.286, 5.448, -10.45], [-7.866, 4.548, -9.872], [-9.432, 1.792, -9.868], [-1.548, 4.544, -9.866], [-3.145, 1.824, -9.847], [-6.304, 1.802, -9.844], [-4.738, 4.549, -9.833], [-3.145, 1.813, -7.899], [-1.579, 4.536, -7.902], [-0.001, 1.82, -7.902], [-7.864, 4.533, -7.892], [-6.292, 1.823, -7.886], [-4.709, 4.537, -7.882], [0.002, 5.446, -7.33], [-6.296, 5.446, -7.323], [-1.57, 2.724, -7.319], [-7.866, 2.728, -7.315], [-4.72, 2.723, -7.31], [-3.142, 5.444, -7.312], [-6.292, 5.448, -5.428], [-7.866, 2.723, -5.424], [-3.145, 5.45, -5.424], [-4.718, 2.723, -5.423], [-0.003, 0.0, -5.433], [-1.574, 2.724, -5.429], [-7.865, 4.541, -4.762], [-9.438, 1.815, -4.76], [-4.72, 4.542, -4.76], [-6.293, 1.815, -4.76], [-1.572, 4.541, -4.76], [-3.145, 1.817, -4.757], [-7.864, 4.54, -2.798], [-9.436, 1.816, -2.798], [-4.718, 4.54, -2.798], [-6.291, 1.816, -2.798], [-1.573, 4.54, -2.798], [-3.145, 1.816, -2.798], [-6.291, 5.448, -2.226], [-7.864, 2.724, -2.226], [-3.145, 5.448, -2.226], [-4.718, 2.724, -2.226], [0.0, 0.0, -2.226], [-1.573, 2.724, -2.226], [-6.291, 5.448, -0.334], [-7.864, 2.724, -0.334], [-3.145, 5.448, -0.334], [-4.718, 2.724, -0.334], [0.0, 0.0, -0.334], [-1.573, 2.724, -0.334], [-7.864, 4.54, 0.334], [-9.436, 1.816, 0.334], [-4.718, 4.54, 0.334], [-6.291, 1.816, 0.334], [-1.573, 4.54, 0.334], [-3.145, 1.816, 0.334], [-7.864, 4.54, 2.3], [-9.436, 1.816, 2.3], [-4.718, 4.54, 2.3], [-6.291, 1.816, 2.3], [-1.573, 4.54, 2.3], [-3.145, 1.816, 2.3], [-6.291, 5.448, 2.872], [-7.864, 2.724, 2.872], [-3.145, 5.448, 2.872], [-4.718, 2.724, 2.872], [0.0, 0.0, 2.872], [-1.573, 2.724, 2.872], [-6.29, 5.446, 4.777], [-7.865, 2.731, 4.777], [-3.147, 5.448, 4.778], [-4.712, 2.725, 4.774], [-0.003, -0.002, 4.776], [-1.58, 2.725, 4.774], [-7.864, 4.548, 5.421], [-9.442, 1.818, 5.406], [-4.716, 4.538, 5.424], [-6.286, 1.819, 5.405], [-1.577, 4.538, 5.424], [-3.146, 1.812, 5.432], [-7.864, 4.559, 7.433], [-3.145, 1.803, 7.422], [-1.573, 4.534, 7.411], [-4.717, 4.534, 7.41], [-0.002, 1.821, 7.376], [-6.288, 1.82, 7.375], [-7.863, 2.713, 7.902], [-1.564, 2.715, 7.957], [-4.726, 2.715, 7.956], [-9.459, 5.475, 7.938], [-6.268, 5.474, 7.937], [-3.145, -0.02, 7.97], [-1.549, 2.687, 9.863], [-4.745, 2.686, 9.862], [-9.454, 5.495, 9.879], [-6.276, 5.493, 9.877], [-3.146, -0.058, 9.9], [-7.865, 2.735, 9.796], [0.041, 1.854, 10.629], [-6.335, 1.852, 10.627], [-3.147, 1.787, 10.473], [-1.557, 4.503, 10.557], [-4.736, 4.504, 10.553], [-7.865, 4.561, 10.215], [-3.134, 1.855, 13.131], [-0.774, 3.834, 13.067], [-5.484, 3.838, 13.071], [-7.849, 2.015, 12.928], [-7.852, -0.643, 14.442], [-5.533, 1.112, 14.528], [-0.737, 1.115, 14.532], [-3.133, -0.643, 14.652], [-0.726, 3.928, 16.013], [-5.538, 3.928, 16.018], [-7.847, 2.002, 16.056], [-3.133, 2.132, 16.264], [-5.504, 1.036, 17.55], [-0.757, 1.041, 17.544], [-7.848, -0.706, 17.549], [-3.133, -0.647, 17.595], [-7.843, 1.901, 19.031], [-3.134, 1.891, 19.151], [-5.492, 3.736, 19.035], [-0.769, 3.741, 19.017], [-7.844, -0.746, 20.526], [-3.137, -0.76, 20.521], [-5.499, 0.966, 20.544], [-0.762, 0.978, 20.513], [-7.841, 2.005, 21.977], [-3.139, 2.017, 22.025], [-5.506, 3.818, 22.114], [-0.761, 3.822, 22.042], [-5.494, 1.044, 23.492], [-0.768, 1.038, 23.418], [-7.84, -0.653, 23.51], [-3.141, -0.654, 23.423]]}, "structure_relaxed_in_r2scan": {"lattice_angstrom": [[0.0, 5.448, 0.0], [-9.436, 0.0, 0.0], [-0.494, 0.158, 41.477]], "species": ["Sn", "Ag", "Ag", "Sn", "Ag", "Ag", "Ag", "Ag", "Sn", "Sn", "Ag", "Sn", "Sn", "Ag", "N", "N", "N", "N", "N", "N", "Ga", "Ga", "Ga", "Ga", "Ga", "Ga", "N", "N", "N", "N", "N", "N", "Al", "Al", "Al", "Al", "Al", "Al", "N", "N", "N", "N", "N", "N", "Ga", "Ga", "Ga", "Ga", "Ga", "Ga", "N", "N", "N", "N", "N", "N", "Al", "Al", "Al", "Al", "Al", "Al", "N", "N", "N", "N", "N", "N", "Ga", "Ga", "Ga", "Ga", "Ga", "Ga", "N", "N", "N", "N", "N", "N", "Al", "Al", "Al", "Al", "Al", "Al", "N", "N", "N", "N", "N", "N", "Ga", "Ga", "Ga", "Ga", "Ga", "Ga", "N", "N", "N", "N", "N", "N", "Al", "Al", "Al", "Al", "Al", "Al", "N", "N", "N", "N", "N", "N", "Ga", "Ga", "Ga", "Ga", "Ga", "Ga", "Sn", "Sn", "Sn", "Ag", "Ag", "Ag", "Ag", "Ag", "Ag", "Ag", "Sn", "Sn", "Ag", "Ag", "Ag", "Ag", "Ag", "Ag", "Sn", "Sn", "Ag", "Ag", "Ag", "Ag", "Sn", "Sn", "Ag", "Ag", "Ag", "Ag", "Ag", "Ag"], "cartesian_positions_angstrom": [[-0.242, 3.684, -16.497], [-2.681, 1.995, -16.501], [-7.328, 1.946, -16.507], [-5.039, 3.732, -16.334], [-2.528, 4.75, -15.292], [-0.29, 1.072, -15.184], [-5.006, 0.94, -15.089], [-7.481, 4.72, -15.036], [-7.872, 2.684, -12.702], [-1.554, 2.716, -12.689], [-9.226, 5.395, -12.725], [-3.182, 0.062, -12.67], [-4.773, 2.8, -12.666], [-6.229, 0.069, -12.691], [-7.864, 2.72, -10.514], [-1.572, 2.719, -10.505], [-3.143, 5.443, -10.5], [-4.72, 2.719, -10.49], [0.004, 5.442, -10.472], [-6.287, 5.444, -10.445], [-7.863, 4.549, -9.872], [-9.429, 1.791, -9.862], [-1.543, 4.544, -9.864], [-3.144, 1.818, -9.844], [-6.301, 1.795, -9.849], [-4.737, 4.544, -9.844], [-3.145, 1.813, -7.885], [-1.577, 4.537, -7.887], [0.0, 1.819, -7.885], [-7.863, 4.533, -7.878], [-6.292, 1.821, -7.875], [-4.71, 4.537, -7.875], [0.003, 5.445, -7.329], [-6.294, 5.446, -7.326], [-1.569, 2.724, -7.319], [-7.865, 2.727, -7.315], [-4.72, 2.723, -7.314], [-3.142, 5.443, -7.314], [-6.29, 5.447, -5.421], [-7.864, 2.722, -5.414], [-3.144, 5.449, -5.416], [-4.717, 2.723, -5.416], [-0.001, -0.0, -5.423], [-1.573, 2.724, -5.419], [-7.864, 4.54, -4.767], [-9.436, 1.814, -4.765], [-4.719, 4.541, -4.764], [-6.291, 1.814, -4.765], [-1.571, 4.54, -4.764], [-3.144, 1.816, -4.762], [-7.864, 4.54, -2.798], [-9.436, 1.816, -2.798], [-4.718, 4.54, -2.798], [-6.291, 1.816, -2.798], [-1.573, 4.54, -2.798], [-3.145, 1.816, -2.798], [-6.291, 5.448, -2.226], [-7.864, 2.724, -2.226], [-3.145, 5.448, -2.226], [-4.718, 2.724, -2.226], [0.0, 0.0, -2.226], [-1.573, 2.724, -2.226], [-6.291, 5.448, -0.334], [-7.864, 2.724, -0.334], [-3.145, 5.448, -0.334], [-4.718, 2.724, -0.334], [0.0, 0.0, -0.334], [-1.573, 2.724, -0.334], [-7.864, 4.54, 0.334], [-9.436, 1.816, 0.334], [-4.718, 4.54, 0.334], [-6.291, 1.816, 0.334], [-1.573, 4.54, 0.334], [-3.145, 1.816, 0.334], [-7.864, 4.54, 2.3], [-9.436, 1.816, 2.3], [-4.718, 4.54, 2.3], [-6.291, 1.816, 2.3], [-1.573, 4.54, 2.3], [-3.145, 1.816, 2.3], [-6.291, 5.448, 2.872], [-7.864, 2.724, 2.872], [-3.145, 5.448, 2.872], [-4.718, 2.724, 2.872], [0.0, 0.0, 2.872], [-1.573, 2.724, 2.872], [-6.285, 5.442, 4.766], [-7.863, 2.724, 4.768], [-3.145, 5.444, 4.772], [-4.71, 2.722, 4.768], [-0.004, -0.006, 4.766], [-1.579, 2.722, 4.768], [-7.863, 4.545, 5.422], [-9.442, 1.813, 5.414], [-4.713, 4.534, 5.438], [-6.283, 1.813, 5.414], [-1.576, 4.534, 5.438], [-3.144, 1.807, 5.446], [-7.862, 4.553, 7.39], [-3.144, 1.794, 7.417], [-1.572, 4.527, 7.408], [-4.715, 4.526, 7.408], [-0.003, 1.812, 7.367], [-6.284, 1.812, 7.366], [-7.861, 2.715, 7.906], [-1.564, 2.705, 7.985], [-4.723, 2.705, 7.985], [-9.448, 5.461, 7.956], [-6.275, 5.461, 7.956], [-3.144, -0.027, 8.006], [-1.548, 2.676, 9.874], [-4.737, 2.675, 9.874], [-9.441, 5.478, 9.867], [-6.28, 5.478, 9.867], [-3.142, -0.063, 9.92], [-7.86, 2.74, 9.776], [0.06, 1.838, 10.632], [-6.344, 1.838, 10.635], [-3.143, 1.78, 10.535], [-1.543, 4.496, 10.593], [-4.742, 4.495, 10.592], [-7.86, 4.544, 10.315], [-3.14, 2.006, 13.195], [-0.765, 3.901, 13.083], [-5.524, 3.901, 13.079], [-7.863, 2.101, 12.882], [-7.859, -0.565, 14.355], [-5.549, 1.12, 14.559], [-0.735, 1.112, 14.571], [-3.143, -0.594, 14.626], [-0.717, 3.91, 16.024], [-5.56, 3.906, 16.02], [-7.856, 1.968, 16.062], [-3.142, 2.086, 16.273], [-5.509, 0.987, 17.54], [-0.767, 1.006, 17.54], [-7.857, -0.744, 17.573], [-3.137, -0.701, 17.563], [-7.848, 1.853, 19.032], [-3.143, 1.867, 19.134], [-5.508, 3.684, 19.086], [-0.768, 3.688, 19.081], [-7.846, -0.738, 20.548], [-3.143, -0.754, 20.488], [-5.499, 0.943, 20.532], [-0.77, 0.952, 20.505], [-7.849, 2.064, 21.946], [-3.142, 2.078, 21.988], [-5.507, 3.867, 22.144], [-0.766, 3.867, 22.066], [-5.488, 1.12, 23.484], [-0.778, 1.103, 23.436], [-7.842, -0.544, 23.52], [-3.139, -0.58, 23.399]]}}], "run_times": ["structure search with the learned potential PET-MAD, 2 runs (100 to 154 atoms): 434 to 791 s each on 16 vCPUs (AMD EPYC).", "r²SCAN relaxation in our DFT code, 2 runs (100 to 154 atoms): 151 to 511 s each on 16 vCPUs (AMD EPYC).", "r²SCAN single point in our DFT code (100 atoms): 265 s on 16 vCPUs (AMD EPYC).", "r²SCAN single point in our DFT code (154 atoms): 356 s on 16 vCPUs (Intel Xeon)."]}